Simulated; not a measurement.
{"material": "amorphous SiO₂/largely crystalline HfO₂ with an oxide layer of Ag, at 10.9×10¹⁴ cations/cm²", "family": "thinner and thicker dipole layers between amorphous silica and largely crystalline hafnia", "design": {"dopant": "Ag", "codopant": null, "share": 50, "cations": 12}, "added_cations_1e14_per_cm2": {"Ag": 10.88}, "method": "Learned potentials made this structure. NEP89 quenched the two films, and PET-MAD relaxed them, and then, with every mass set to 25 u, melted the middle of the stack at 5000 K, held it at 3200 K for 4.5 ps, cooled it to 1400 K in 9 ps and then to 100 K, and relaxed it. r²SCAN at 500 eV (PAW, Γ point, dipole correction) then relaxed it for up to 12 steps, towards 0.12 eV/Å. Atoms tagged 0 stayed where the potentials put them, and those tagged 2 moved as one body. The undoped stacks' and crystalline oxides' values were calculated beforehand in the DFT code, with the same PAW files. A threshold shift is the vacuum step of a blank, which is the same stack with a layer of HfO₂, less this stack's. The blank's layer has as many cations as this one. What HSE06 adds to the blank is taken from a blank with eight. No cell was tested for whether bonds still join the silica to the hafnia.", "check_against_measurements": "At this dose the method failed its check. With La, Al and Y, mean shifts from the blank were 0.37 V off, where predicting no shift gives 0.29, though the three came out in the measured order. From the stack with no layer, which wasn't the check's zero, they were 0.20 V off. The measured values were interpolated or scaled from other doses, and the other elements and quantities are unchecked at this one. No measured shift was compared for Ag.", "limits": "There is no silicon channel, gate metal or fixed charge, and the layer was put at the interface by hand. The potentials have no explicit long-range electrostatics. PET-MAD's energies favour large dipoles more than r²SCAN's do, so it probably exaggerates differences between layers. The slab's free faces can set its gap. The melt's height is fixed by an assumed volume for each oxide, which the added thickness mostly repeats.", "note": "This is one small glass. Its step scatters from glass to glass by 0.6 to 1.2 V, depending on the layer, so only the mean of many is a prediction. A state's shares are as the DFT code divides it among the atoms, and another division would give other shares.", "zero_of_the_shifts": "The blank only adds HfO₂ to HfO₂, which should shift nothing, yet its vacuum step lies 0.41 ± 0.05 V from that of the stack with no layer, for an unknown cause. So the zero of these shifts is unsure by about that much, and those from the blank were mostly more negative than the measured ones.", "threshold_shift_of_all_cells_V": {"mean": -1.134, "standard_error": 0.082, "cells": 111, "mean_from_the_stack_with_no_layer": -0.73}, "r2SCAN": {"vacuum_step_hafnia_less_silica_eV": -0.191, "slab_gap_eV": 1.343, "highest_filled_state_shares": {"O": 0.46, "Si": 0.0, "Hf": 0.03, "Ag": 0.51}, "lowest_empty_state_shares": {"O": 0.39, "Si": 0.01, "Hf": 0.02, "Ag": 0.57}, "threshold_shift_V": -1.668, "largest_force_left_eV_per_angstrom": 0.635, "dopants": {"Ag": {"effective_coordination_number": 2.31, "oxygen_bond_angstrom": 2.198, "share_of_its_oxygens_on_Si": 0.17, "share_of_its_oxygens_on_Hf": 0.78}}, "Si_O_Si_bridges": 47, "oxygens_on_one_Si": 2, "O_O_bonds": 0}, "structure_from_the_learned_potentials": {"cell_angstrom": [10.5, 10.5, 30.0], "elements": "O Si O O O O Si O O O Si O O Si O O Si Si Si O O Si O O O Si Si O Si O O O Si O O Si Si O O Si O Si O Si O O O O Si Si O O Si O O Si O O Si O O O O O O O Si O O O Si O O O Hf O O O O O Hf O O Hf O O Hf O O O Hf O O O Hf O O O Hf O Hf O O O O O O O O O O O Hf O O Hf Hf Hf O O Hf O O Hf Hf Hf Hf Hf Hf Hf O O O Hf Hf Hf O O O O O O Hf O O O Ag Ag Ag O Ag Ag Ag Ag Ag Ag Ag O Ag O O Ag", "tags": "010010001011001101110100101100110100100110001000000100100001011101101111112212221112112212212112212111222112122222112122222121222111111121111212111111111111111111", "positions_angstrom": [[7.891, 5.193, 6.594], [9.385, 1.716, 10.676], [6.822, 0.282, 8.324], [1.609, 0.13, 8.274], [1.819, 1.668, 10.569], [0.536, 1.276, 6.153], [8.693, 3.921, 7.258], [8.406, 7.182, 8.295], [2.902, 9.24, 11.959], [0.491, 7.145, 8.188], [8.883, 4.577, 10.392], [7.81, 1.708, 10.181], [2.058, 3.404, 5.644], [9.74, 7.282, 9.234], [9.618, 6.05, 10.38], [7.048, 8.882, 10.154], [4.563, 2.6, 8.533], [2.007, 8.199, 12.886], [3.144, 5.361, 11.758], [1.196, 3.642, 18.704], [5.439, 8.671, 8.027], [9.76, 9.276, 11.633], [3.94, 5.146, 5.505], [1.858, 6.798, 5.915], [2.923, 5.625, 10.174], [4.308, 0.776, 6.204], [6.105, 5.571, 11.093], [4.167, 7.837, 10.226], [6.03, 9.64, 9.178], [7.02, 7.79, 6.121], [5.546, 9.009, 12.278], [3.881, 1.564, 12.369], [7.302, 1.797, 8.59], [9.838, 8.654, 10.115], [4.41, 7.724, 5.76], [0.564, 7.515, 6.591], [6.962, 8.413, 11.709], [9.622, 7.086, 5.963], [4.414, 2.258, 5.455], [3.065, 2.446, 11.327], [9.733, 0.443, 11.639], [1.221, 1.483, 9.077], [6.127, 2.892, 8.63], [3.434, 6.524, 6.241], [4.787, 5.238, 12.014], [3.928, 3.719, 7.578], [5.436, 10.142, 5.847], [4.317, 1.161, 7.796], [8.194, 6.815, 6.715], [3.628, 3.622, 5.989], [8.135, 2.38, 7.306], [2.448, 6.614, 12.574], [0.884, 2.815, 6.573], [3.536, 6.479, 7.851], [10.117, 1.431, 9.275], [1.424, 10.497, 6.652], [8.848, 4.271, 8.819], [2.868, 0.084, 5.916], [5.616, 8.594, 6.41], [9.62, 3.282, 11.147], [0.703, 9.109, 6.334], [6.849, 6.824, 11.781], [2.546, 3.868, 12.007], [4.836, 10.255, 10.133], [10.112, 3.799, 6.485], [4.022, 2.78, 10.033], [4.042, 6.464, 9.361], [1.507, 2.741, 8.089], [7.359, 4.527, 11.013], [8.347, 8.895, 12.375], [4.297, 9.123, 11.201], [5.528, 5.798, 9.58], [9.759, 8.491, 20.161], [8.3, 5.841, 18.779], [10.056, 0.668, 23.015], [8.309, 10.052, 22.728], [10.124, 0.903, 20.855], [6.557, 9.73, 24.54], [8.307, 7.328, 22.536], [8.304, 2.078, 22.529], [10.069, 4.756, 19.136], [4.743, 1.192, 18.851], [3.213, 3.482, 20.394], [4.805, 8.582, 24.117], [0.892, 6.283, 18.704], [8.56, 2.567, 15.343], [1.305, 8.584, 24.121], [1.305, 4.805, 22.731], [3.082, 9.652, 17.102], [4.805, 10.052, 22.726], [8.305, 3.329, 24.115], [4.704, 5.745, 15.999], [8.306, 4.803, 22.729], [4.591, 9.159, 19.672], [8.233, 7.11, 20.311], [3.057, 2.037, 24.484], [3.06, 7.288, 24.493], [10.03, 6.04, 20.887], [6.556, 5.917, 23.02], [3.024, 0.93, 20.867], [7.827, 2.127, 17.094], [6.699, 0.423, 17.108], [4.803, 4.804, 22.73], [6.552, 7.289, 24.488], [6.555, 2.037, 24.483], [3.04, 6.586, 20.795], [1.609, 9.092, 19.57], [4.802, 7.329, 22.533], [6.991, 8.436, 19.472], [4.803, 2.078, 22.529], [10.052, 2.036, 24.488], [1.305, 10.053, 22.728], [3.055, 0.668, 23.014], [1.302, 7.331, 22.538], [8.31, 0.719, 18.991], [8.374, 2.276, 20.395], [8.307, 8.581, 24.119], [3.076, 10.322, 19.001], [3.054, 9.73, 24.541], [1.302, 2.08, 22.531], [4.804, 3.329, 24.115], [10.057, 9.728, 24.544], [10.053, 7.286, 24.497], [1.141, 7.312, 20.334], [10.055, 5.919, 23.023], [1.43, 2.435, 20.372], [1.304, 3.331, 24.117], [6.557, 0.666, 23.013], [3.054, 5.919, 23.022], [6.41, 10.293, 19.106], [10.061, 3.45, 20.709], [6.62, 3.263, 20.238], [1.342, 1.031, 18.794], [6.25, 5.544, 17.238], [4.892, 7.266, 20.324], [4.851, 2.407, 20.51], [6.555, 4.477, 24.542], [5.002, 6.214, 18.667], [2.268, 8.607, 14.405], [7.541, 6.488, 16.096], [6.512, 6.242, 20.979], [10.055, 4.476, 24.545], [10.236, 10.154, 19.175], [3.053, 4.477, 24.544], [6.418, 3.531, 17.113], [6.509, 0.763, 20.876], [4.879, 10.282, 16.227], [3.017, 4.973, 18.349], [0.863, 9.326, 15.836], [2.134, 2.721, 14.949], [0.06, 2.744, 14.913], [8.743, 8.12, 16.644], [3.299, 4.353, 15.445], [1.721, 1.939, 16.871], [8.439, 4.728, 15.363], [2.841, 0.606, 14.282], [3.618, 7.61, 16.32], [0.467, 8.595, 12.461], [5.968, 1.729, 11.632], [9.908, 9.781, 17.259], [8.894, 3.134, 18.449], [4.381, 2.549, 17.069]]}, "structure_after_r2SCAN": {"cell_angstrom": [10.5, 10.5, 30.0], "elements": "O Si O O O O Si O O O Si O O Si O O Si Si Si O O Si O O O Si Si O Si O O O Si O O Si Si O O Si O Si O Si O O O O Si Si O O Si O O Si O O Si O O O O O O O Si O O O Si O O O Hf O O O O O Hf O O Hf O O Hf O O O Hf O O O Hf O O O Hf O Hf O O O O O O O O O O O Hf O O Hf Hf Hf O O Hf O O Hf Hf Hf Hf Hf Hf Hf O O O Hf Hf Hf O O O O O O Hf O O O Ag Ag Ag O Ag Ag Ag Ag Ag Ag Ag O Ag O O Ag", "tags": "010010001011001101110100101100110100100110001000000100100001011101101111112212221112112212212112212111222112122222112122222121222111111121111212111111111111111111", "positions_angstrom": [[7.891, 5.193, 6.594], [9.374, 1.716, 10.651], [6.822, 0.282, 8.324], [1.609, 0.13, 8.274], [1.82, 1.632, 10.56], [0.536, 1.276, 6.153], [8.693, 3.921, 7.258], [8.406, 7.182, 8.295], [2.802, 9.166, 11.763], [0.491, 7.145, 8.188], [8.907, 4.574, 10.392], [7.808, 1.714, 10.174], [2.058, 3.404, 5.644], [9.74, 7.282, 9.234], [9.639, 6.053, 10.371], [7.03, 8.878, 10.16], [4.563, 2.6, 8.533], [1.956, 8.096, 12.678], [3.161, 5.267, 11.708], [0.097, 2.195, 18.23], [5.439, 8.671, 8.027], [9.701, 9.261, 11.588], [3.94, 5.146, 5.505], [1.858, 6.798, 5.915], [2.964, 5.535, 10.122], [4.308, 0.776, 6.204], [6.121, 5.543, 11.079], [4.202, 7.788, 10.19], [6.03, 9.64, 9.178], [7.02, 7.79, 6.121], [5.474, 8.978, 12.253], [3.844, 1.456, 12.38], [7.302, 1.797, 8.59], [9.781, 8.681, 10.059], [4.41, 7.724, 5.76], [0.564, 7.515, 6.591], [6.91, 8.405, 11.712], [9.622, 7.086, 5.963], [4.414, 2.258, 5.455], [3.09, 2.361, 11.325], [9.714, 0.425, 11.608], [1.221, 1.483, 9.077], [6.127, 2.892, 8.63], [3.434, 6.524, 6.241], [4.799, 5.191, 11.976], [3.928, 3.719, 7.578], [5.436, 10.142, 5.847], [4.317, 1.161, 7.796], [8.194, 6.815, 6.715], [3.628, 3.622, 5.989], [8.135, 2.38, 7.306], [2.4, 6.525, 12.447], [0.884, 2.815, 6.573], [3.536, 6.479, 7.851], [10.115, 1.428, 9.254], [1.424, 10.497, 6.652], [8.848, 4.271, 8.819], [2.868, 0.084, 5.916], [5.616, 8.594, 6.41], [9.643, 3.273, 11.126], [0.703, 9.109, 6.334], [6.827, 6.819, 11.768], [2.57, 3.792, 11.992], [4.821, 10.245, 10.103], [10.112, 3.799, 6.485], [4.029, 2.731, 10.03], [4.074, 6.411, 9.347], [1.507, 2.741, 8.089], [7.395, 4.527, 11.024], [8.303, 8.899, 12.358], [4.263, 9.104, 11.133], [5.564, 5.756, 9.553], [8.657, 7.039, 19.624], [7.146, 4.362, 18.288], [8.949, -0.783, 22.5], [7.202, 8.601, 22.213], [9.015, -0.562, 20.324], [5.45, 8.279, 24.025], [7.2, 5.878, 22.021], [7.197, 0.628, 22.014], [8.95, 3.292, 18.63], [3.634, -0.275, 18.337], [2.122, 2.007, 19.875], [3.698, 7.132, 23.602], [-0.238, 4.822, 18.183], [7.494, 0.925, 14.71], [0.198, 7.133, 23.606], [0.198, 3.355, 22.216], [2.275, 7.975, 16.823], [3.698, 8.602, 22.21], [7.198, 1.879, 23.6], [3.973, 4.367, 15.494], [7.199, 3.353, 22.213], [3.537, 7.722, 19.319], [7.125, 5.69, 19.81], [1.95, 0.586, 23.969], [1.953, 5.838, 23.978], [8.906, 4.582, 20.358], [5.449, 4.466, 22.504], [1.93, -0.518, 20.389], [6.821, 0.559, 16.538], [5.532, -1.035, 16.594], [3.696, 3.354, 22.214], [5.445, 5.838, 23.973], [5.448, 0.587, 23.967], [1.928, 5.102, 20.248], [0.5, 7.63, 19.083], [3.695, 5.879, 22.018], [5.92, 6.963, 18.848], [3.696, 0.628, 22.013], [8.945, 0.585, 23.972], [0.198, 8.603, 22.213], [1.948, -0.783, 22.498], [0.195, 5.881, 22.023], [7.212, -0.747, 18.429], [7.266, 0.8, 19.866], [7.2, 7.131, 23.604], [2.003, 8.849, 18.546], [1.947, 8.279, 24.026], [0.195, 0.63, 22.016], [3.697, 1.879, 23.599], [8.95, 8.278, 24.029], [8.946, 5.836, 23.982], [0.027, 5.853, 19.807], [8.948, 4.469, 22.507], [0.335, 0.95, 19.883], [0.197, 1.881, 23.602], [5.45, -0.784, 22.498], [1.947, 4.469, 22.506], [5.289, 8.818, 18.576], [8.948, 1.988, 20.194], [5.53, 1.796, 19.685], [0.293, -0.417, 18.286], [5.448, 4.035, 16.858], [3.782, 5.79, 19.81], [3.759, 0.938, 19.986], [5.448, 3.027, 24.027], [4.012, 4.716, 18.166], [2.206, 8.503, 14.195], [6.719, 4.916, 15.625], [5.417, 4.819, 20.477], [8.948, 3.026, 24.029], [9.177, 8.698, 18.637], [1.946, 3.027, 24.029], [5.477, 2.032, 16.559], [5.443, -0.7, 20.349], [3.926, 8.944, 15.326], [2.016, 3.507, 17.86], [0.302, 8.487, 15.659], [0.907, 2.008, 14.186], [-1.028, 1.424, 14.372], [7.846, 6.623, 16.13], [2.431, 3.151, 14.986], [0.677, 1.118, 16.447], [7.222, 3.122, 14.593], [1.854, 0.19, 14.169], [3.071, 6.19, 16.105], [0.398, 8.488, 12.351], [6.033, 1.698, 12.232], [8.892, 8.38, 16.702], [7.842, 1.65, 17.885], [3.419, 1.09, 16.472]]}, "run_times": ["melt and quench of 2 cells with the learned potential PET-MAD, 64 runs (162 atoms): 2,714 to 6,648 s each on 4 vCPUs (AMD EPYC, Intel Xeon).", "r²SCAN relaxation, 126 runs (162 atoms): 126 to 1,139 s each on 16 vCPUs (AMD EPYC, Intel Xeon).", "HSE06 single point, 3 runs (162 atoms): 479 to 527 s each on 16 vCPUs (AMD EPYC)."]}